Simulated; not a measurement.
{"formula": "Na4CuAgP2", "space_group": "C2/m", "property": "effective masses", "method": {"name": "r²SCAN without spin–orbit coupling or phonons, as the bare bands' conductivity masses, averaged over each edge's carriers at 300 K", "program": "The DFT code and BoltzTraP2 26.3.1", "known_error": "In our tests against HSE06 with spin–orbit coupling, r²SCAN's mean masses were 8% off for the electrons of 12 semiconductors and 13% off for the holes of nine, which were mostly too light."}, "notes": ["A carrier's mass is the harmonic mean over directions.", "The distance to the next band is the least at one k-point, among the states within 0.1 eV of the edge.", "Coordinates of k are in the reciprocal axes of the conventional cell."], "structure": {"cell": {"a": 7.048, "b": 8.631, "c": 5.367, "beta": 92.27}, "sites": [["Na", "8j", 0.1411, 0.3256, 0.2477], ["Cu", "2a", 0, 0, 0], ["Ag", "2c", 0, 0, 0.5], ["P", "4i", 0.2695, 0, 0.2313]], "relaxed_in": "r²SCAN", "starting_structure": "a calculated one from the Open Quantum Materials Database"}, "values": {"electron_mass_mₑ": 0.31, "electron_masses_by_direction_mₑ": {"at 5° from c": 0.13, "at 5° from the normal to the bc plane": 0.9, "along b": 0.98}, "electron_density_of_states_mass_mₑ": 0.49, "effective_density_of_conduction_states_at_300_K_per_cm3": 8.5e+18, "conduction_bottom_at": "Γ", "distance_to_the_next_conduction_band_eV": 0.1, "hole_mass_mₑ": 0.73, "hole_masses_by_direction_mₑ": {"at 4° from the normal to the ab plane": 0.41, "along b": 0.99, "at 4° from a": 1.5}, "hole_density_of_states_mass_mₑ": 0.98, "effective_density_of_valence_states_at_300_K_per_cm3": 2.4e+19, "valence_top_at": "zone-boundary point k = (0, 1, 0)", "distance_to_the_next_valence_band_eV": 0.1}, "ground_state": {"method": "r²SCAN", "program": "dft", "energy_above_hull_meV_per_atom": 0, "magnetic_order": "none"}, "notes_on_the_results": {"notes": ["The remaining notes are on the crystal's structure and ground state.", "At its size, the gap in r²SCAN is typically 20 to 40% too narrow, by our tests, and can be under half the real one."]}, "run_times": {"this_property": ["r²SCAN single point with band energies (8 atoms, 144 k-points, bands at 97 k-points): 17 s on 4 vCPUs (Intel Xeon).", "r²SCAN single point with band energies, 4 runs (8 atoms, 144 k-points): from 10 s (bands at 320 k-points) to 14 s (bands at 297 k-points) on 16 vCPUs (Intel Xeon), summing to 48 s.", "BoltzTraP2, band interpolation and Boltzmann transport (8 atoms, 4 bands, 619 irreducible k-points): 7 s on 4 vCPUs (AMD EPYC).", "Together these used 14 vCPU-minutes."]}}